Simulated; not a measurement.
{"series": "HfO2 with n Te on cation sites, in a cell of 32 formula units, stress-free", "what_changes": "the number n", "about": "These values are gathered from the members' own records, and the series may have further members that aren't given here. A pair of members is compared in the methods that have both. The methods disagree on it if two put it in opposite orders, each by more than any stated margin, and it's otherwise too close to tell if one is within that margin. Signs are counted likewise. A percentage is null where the mean size is within the margin. Agreement between methods doesn't show that they're right.", "quantities": [{"quantity": "the monoclinic (P2₁/c) phase's energy over the polar phase's, in meV per formula unit", "methods_and_checks": ["DFT, from structures that the learned potential PET-MAD proposed. Each semilocal functional has its own relaxations, and any other method is a single point on those of r²SCAN+rVV10. The nearest checks against measurements follow, for r²SCAN+rVV10. The tetragonal phase's energy over the monoclinic's at 0 K, against the heats of that change in hot HfO2 and ZrO2: 28% too high on 2 values (mark 30%); the change is 98% off. This missed our marks. Whether the dopants with which one lab found a high remanent polarisation (Y, La, Sr, Ba, Nd, Sm and Er) favour polar over monoclinic HfO2, at 6.25%, more than those with a low one (Al, Ga, In, Mg, Co and Ni): 42 of 42 pairs go the right way. This met our marks. The order within either group wasn't tested. Which way HfO2's phases move with more Y, Sr, Ba, Mg or Ce, against experiment: 5 of 6 go the right way. This met our marks. The wrong one is Mg's."], "members": [{"member": "n = 0 (Hf32O64)", "r²SCAN+rVV10": -44.2, "r²SCAN": -61.7, "PBEsol": -60.8, "LDA": -49.6, "HSE06": -69.3, "RPA@r²SCAN": -45.1}, {"member": "n = 1 (Hf31TeO64)", "r²SCAN+rVV10": -45.0, "r²SCAN": -63.1, "PBEsol": -61.7, "LDA": -50.4, "HSE06": -72.5}, {"member": "n = 2 (Hf30Te2O64)", "r²SCAN+rVV10": -44.7, "r²SCAN": -63.1, "PBEsol": -61.4, "LDA": -50.1, "HSE06": -74.1}, {"member": "n = 4 (Hf28Te4O64)", "r²SCAN+rVV10": -40.4, "r²SCAN": -60.0, "PBEsol": -59.4, "LDA": -47.8, "HSE06": -73.6}], "agreement": {"margin": 2.0, "all methods": {"on_each_member's_sign": {"agree": 4, "disagree": 0}, "on_each_pair's_order": {"agree": 0, "disagree": 1, "too_close_to_tell": 5}}, "r²SCAN against r²SCAN+rVV10": {"on_each_member's_sign": {"agree": 4, "disagree": 0}, "on_each_pair's_order": {"agree": 2, "disagree": 0, "too_close_to_tell": 4}, "mean_difference": -18.4, "mean_absolute_difference_as_percent_of_the_mean_size": 42.2, "mean_absolute_difference_in_changes_between_members_as_percent_of_their_mean_size": 46.2}, "PBEsol against r²SCAN+rVV10": {"on_each_member's_sign": {"agree": 4, "disagree": 0}, "on_each_pair's_order": {"agree": 1, "disagree": 0, "too_close_to_tell": 5}, "mean_difference": -17.2, "mean_absolute_difference_as_percent_of_the_mean_size": 39.6, "mean_absolute_difference_in_changes_between_members_as_percent_of_their_mean_size": 50.3}, "LDA against r²SCAN+rVV10": {"on_each_member's_sign": {"agree": 4, "disagree": 0}, "on_each_pair's_order": {"agree": 2, "disagree": 0, "too_close_to_tell": 4}, "mean_difference": -5.9, "mean_absolute_difference_as_percent_of_the_mean_size": 13.5, "mean_absolute_difference_in_changes_between_members_as_percent_of_their_mean_size": 42.0}, "HSE06 against r²SCAN+rVV10": {"on_each_member's_sign": {"agree": 4, "disagree": 0}, "on_each_pair's_order": {"agree": 0, "disagree": 1, "too_close_to_tell": 5}, "mean_difference": -28.8, "mean_absolute_difference_as_percent_of_the_mean_size": 66.1, "mean_absolute_difference_in_changes_between_members_as_percent_of_their_mean_size": 183.2}}}, {"quantity": "the tetragonal (P4₂/nmc) phase's energy over the polar phase's, in meV per formula unit", "methods_and_checks": ["DFT, from structures that the learned potential PET-MAD proposed. Each semilocal functional has its own relaxations, and any other method is a single point on those of r²SCAN+rVV10. The nearest checks against measurements follow, for r²SCAN+rVV10. The tetragonal phase's energy over the monoclinic's at 0 K, against the heats of that change in hot HfO2 and ZrO2: 28% too high on 2 values (mark 30%); the change is 98% off. This missed our marks. Whether the dopants with which one lab found a high remanent polarisation (Y, La, Sr, Ba, Nd, Sm and Er) favour polar over monoclinic HfO2, at 6.25%, more than those with a low one (Al, Ga, In, Mg, Co and Ni): 42 of 42 pairs go the right way. This met our marks. The order within either group wasn't tested. Which way HfO2's phases move with more Y, Sr, Ba, Mg or Ce, against experiment: 5 of 6 go the right way. This met our marks. The wrong one is Mg's."], "members": [{"member": "n = 0 (Hf32O64)", "r²SCAN+rVV10": 81.3, "r²SCAN": 82.7, "PBEsol": 75.3, "LDA": 68.3, "HSE06": 77.2, "RPA@r²SCAN": 74.4}, {"member": "n = 1 (Hf31TeO64)", "note": "Its own record lists a doubt. Of the Hf and Zr that could have eight bonds in the tetragonal cell, fewer keep them in r²SCAN (26%) and PBEsol (26%) than in r²SCAN+rVV10 (90%). So that cell has distorted there, and part of the difference between the functionals is one of structure.", "r²SCAN+rVV10": 87.1, "PBEsol": 74.5, "LDA": 73.7, "HSE06": 81.3}, {"member": "n = 2 (Hf30Te2O64)", "note": "Its own record lists a doubt. The cell that is listed as tetragonal is so only on average. It has distorted with the cell's own period, and only 50% of the Hf and Zr that could have eight bonds keep them. An undistorted tetragonal phase would lie higher.", "r²SCAN+rVV10": 79.6, "r²SCAN": 77.4, "PBEsol": 73.7, "LDA": 72.6, "HSE06": 73.1}, {"member": "n = 4 (Hf28Te4O64)", "note": "Its own record lists a doubt. The cell that is listed as tetragonal is so only on average. It has distorted with the cell's own period, and only 29% of the Hf and Zr that could have eight bonds keep them. An undistorted tetragonal phase would lie higher.", "r²SCAN+rVV10": 75.1, "r²SCAN": 64.6, "PBEsol": 69.7, "LDA": 75.2, "HSE06": 58.1}]}, {"quantity": "the polar phase's gap, in eV", "methods_and_checks": ["DFT, from structures that the learned potential PET-MAD proposed. Each semilocal functional has its own relaxations, and any other method is a single point on those of r²SCAN+rVV10. The gap counts a defect's level. The nearest checks against measurements follow. The HSE06 gap, against a film of Hf0.5Zr0.5O2: 6% too high on 1 value (mark 10%). This met our marks."], "members": [{"member": "n = 0 (Hf32O64)", "r²SCAN+rVV10": 4.98, "r²SCAN": 4.98, "PBEsol": 4.38, "LDA": 4.37, "HSE06": 6.14, "G₀W₀@r²SCAN": 6.47}, {"member": "n = 1 (Hf31TeO64)", "r²SCAN+rVV10": 3.99, "r²SCAN": 4.03, "PBEsol": 3.57, "LDA": 3.52, "HSE06": 4.89}, {"member": "n = 2 (Hf30Te2O64)", "r²SCAN+rVV10": 3.95, "r²SCAN": 3.99, "PBEsol": 3.51, "LDA": 3.46, "HSE06": 4.85}, {"member": "n = 4 (Hf28Te4O64)", "r²SCAN+rVV10": 3.69, "r²SCAN": 3.73, "PBEsol": 3.29, "LDA": 3.25, "HSE06": 4.56}], "agreement": {"margin": 0.03, "all methods": {"on_each_member's_sign": {"agree": 4, "disagree": 0}, "on_each_pair's_order": {"agree": 6, "disagree": 0}}, "r²SCAN against r²SCAN+rVV10": {"on_each_member's_sign": {"agree": 4, "disagree": 0}, "on_each_pair's_order": {"agree": 6, "disagree": 0}, "mean_difference": 0.03, "mean_absolute_difference_as_percent_of_the_mean_size": 0.7, "mean_absolute_difference_in_changes_between_members_as_percent_of_their_mean_size": 3.1}, "PBEsol against r²SCAN+rVV10": {"on_each_member's_sign": {"agree": 4, "disagree": 0}, "on_each_pair's_order": {"agree": 6, "disagree": 0}, "mean_difference": -0.465, "mean_absolute_difference_as_percent_of_the_mean_size": 11.2, "mean_absolute_difference_in_changes_between_members_as_percent_of_their_mean_size": 15.9}, "LDA against r²SCAN+rVV10": {"on_each_member's_sign": {"agree": 4, "disagree": 0}, "on_each_pair's_order": {"agree": 6, "disagree": 0}, "mean_difference": -0.503, "mean_absolute_difference_as_percent_of_the_mean_size": 12.1, "mean_absolute_difference_in_changes_between_members_as_percent_of_their_mean_size": 13.6}, "HSE06 against r²SCAN+rVV10": {"on_each_member's_sign": {"agree": 4, "disagree": 0}, "on_each_pair's_order": {"agree": 6, "disagree": 0}, "mean_difference": 0.957, "mean_absolute_difference_as_percent_of_the_mean_size": 23.1, "mean_absolute_difference_in_changes_between_members_as_percent_of_their_mean_size": 22.3}}}, {"quantity": "the barrier to uniform reversal by the tetragonal structure, in meV per formula unit", "methods_and_checks": ["DFT, from structures that the learned potential PET-MAD proposed. Each semilocal functional has its own relaxations, and any other method is a single point on those of r²SCAN+rVV10. A barrier is its top over the starting state, so it leaves out the larger climb from any lower structure on the way. Barriers have no measured values. The nearest checks against measurements follow, for r²SCAN+rVV10. The steepest slope of a uniform reversal's energy against its polarisation, on the route where it's least, against the coercive fields along c of (111) HfO2 films with Ce, Y or Zr: 7.7 times as large on 5 values (mark 50%). This missed our marks. Films switch by nuclei and moving walls."], "members": [{"member": "n = 0 (Hf32O64)", "r²SCAN+rVV10": 85.6, "r²SCAN": 84.6, "PBEsol": 79.8, "LDA": 78.9, "HSE06": 80.2, "RPA@r²SCAN": 83.9}, {"member": "n = 1 (Hf31TeO64)", "r²SCAN+rVV10": 92.9, "r²SCAN": 93.9, "PBEsol": 84.5, "LDA": 82.5, "HSE06": 87.1}, {"member": "n = 2 (Hf30Te2O64)", "r²SCAN+rVV10": 105.5, "r²SCAN": 98.3, "PBEsol": 95.9, "LDA": 94.6, "HSE06": 94.7}, {"member": "n = 4 (Hf28Te4O64)", "r²SCAN+rVV10": 116.6, "r²SCAN": 108.9, "PBEsol": 105.8, "LDA": 110.0, "HSE06": 101.6}], "agreement": {"margin": 2.0, "all methods": {"on_each_member's_sign": {"agree": 4, "disagree": 0}, "on_each_pair's_order": {"agree": 6, "disagree": 0}}, "r²SCAN against r²SCAN+rVV10": {"on_each_member's_sign": {"agree": 4, "disagree": 0}, "on_each_pair's_order": {"agree": 6, "disagree": 0}, "mean_difference": -3.72, "mean_absolute_difference_as_percent_of_the_mean_size": 4.2, "mean_absolute_difference_in_changes_between_members_as_percent_of_their_mean_size": 30.6}, "PBEsol against r²SCAN+rVV10": {"on_each_member's_sign": {"agree": 4, "disagree": 0}, "on_each_pair's_order": {"agree": 6, "disagree": 0}, "mean_difference": -8.65, "mean_absolute_difference_as_percent_of_the_mean_size": 8.6, "mean_absolute_difference_in_changes_between_members_as_percent_of_their_mean_size": 15.3}, "LDA against r²SCAN+rVV10": {"on_each_member's_sign": {"agree": 4, "disagree": 0}, "on_each_pair's_order": {"agree": 6, "disagree": 0}, "mean_difference": -8.65, "mean_absolute_difference_as_percent_of_the_mean_size": 8.6, "mean_absolute_difference_in_changes_between_members_as_percent_of_their_mean_size": 15.7}, "HSE06 against r²SCAN+rVV10": {"on_each_member's_sign": {"agree": 4, "disagree": 0}, "on_each_pair's_order": {"agree": 6, "disagree": 0}, "mean_difference": -9.25, "mean_absolute_difference_as_percent_of_the_mean_size": 9.2, "mean_absolute_difference_in_changes_between_members_as_percent_of_their_mean_size": 32.0}}}, {"quantity": "the barrier to uniform reversal across the cation planes, in meV per formula unit", "methods_and_checks": ["DFT, from structures that the learned potential PET-MAD proposed. Each semilocal functional has its own relaxations, and any other method is a single point on those of r²SCAN+rVV10. A barrier is its top over the starting state, so it leaves out the larger climb from any lower structure on the way. Barriers have no measured values. The nearest checks against measurements follow, for r²SCAN+rVV10. The steepest slope of a uniform reversal's energy against its polarisation, on the route where it's least, against the coercive fields along c of (111) HfO2 films with Ce, Y or Zr: 7.7 times as large on 5 values (mark 50%). This missed our marks. Films switch by nuclei and moving walls."], "members": [{"member": "n = 0 (Hf32O64)", "r²SCAN+rVV10": 167.7, "r²SCAN": 182.0, "PBEsol": 170.5, "LDA": 166.2, "HSE06": 200.1, "RPA@r²SCAN": 180.2}, {"member": "n = 1 (Hf31TeO64)", "r²SCAN+rVV10": 172.8, "r²SCAN": 184.7, "PBEsol": 173.3, "LDA": 170.7, "HSE06": 202.1}, {"member": "n = 2 (Hf30Te2O64)", "r²SCAN+rVV10": 175.9, "r²SCAN": 186.1, "PBEsol": 175.4, "LDA": 174.2, "HSE06": 201.8}, {"member": "n = 4 (Hf28Te4O64)", "r²SCAN+rVV10": 182.5, "r²SCAN": 187.2, "PBEsol": 176.1, "LDA": 178.5, "HSE06": 198.5}], "agreement": {"margin": 2.0, "all methods": {"on_each_member's_sign": {"agree": 4, "disagree": 0}, "on_each_pair's_order": {"agree": 0, "disagree": 2, "too_close_to_tell": 4}}, "r²SCAN against r²SCAN+rVV10": {"on_each_member's_sign": {"agree": 4, "disagree": 0}, "on_each_pair's_order": {"agree": 4, "disagree": 0, "too_close_to_tell": 2}, "mean_difference": 10.3, "mean_absolute_difference_as_percent_of_the_mean_size": 5.9, "mean_absolute_difference_in_changes_between_members_as_percent_of_their_mean_size": 64.2}, "PBEsol against r²SCAN+rVV10": {"on_each_member's_sign": {"agree": 4, "disagree": 0}, "on_each_pair's_order": {"agree": 5, "disagree": 0, "too_close_to_tell": 1}, "mean_difference": -0.9, "mean_absolute_difference_as_percent_of_the_mean_size": 1.5, "mean_absolute_difference_in_changes_between_members_as_percent_of_their_mean_size": 60.2}, "LDA against r²SCAN+rVV10": {"on_each_member's_sign": {"agree": 4, "disagree": 0}, "on_each_pair's_order": {"agree": 6, "disagree": 0}, "mean_difference": -2.33, "mean_absolute_difference_as_percent_of_the_mean_size": 1.3, "mean_absolute_difference_in_changes_between_members_as_percent_of_their_mean_size": 16.6}, "HSE06 against r²SCAN+rVV10": {"on_each_member's_sign": {"agree": 4, "disagree": 0}, "on_each_pair's_order": {"agree": 0, "disagree": 2, "too_close_to_tell": 4}, "mean_difference": 25.9, "mean_absolute_difference_as_percent_of_the_mean_size": 14.8, "mean_absolute_difference_in_changes_between_members_as_percent_of_their_mean_size": 110.7}}}, {"quantity": "the barrier on the lowest free path found, in meV per formula unit", "methods_and_checks": ["DFT, from structures that the learned potential PET-MAD proposed. Each semilocal functional has its own relaxations, and any other method is a single point on those of r²SCAN+rVV10. A barrier is its top over the starting state, so it leaves out the larger climb from any lower structure on the way. On a free path the rows of atoms needn't reverse in step, so its barrier depends on the cell's size. The main method is r²SCAN+rVV10. The other methods have only the saddle that is highest in the main one. Barriers have no measured values. The nearest checks against measurements follow, for r²SCAN+rVV10. The steepest slope of a uniform reversal's energy against its polarisation, on the route where it's least, against the coercive fields along c of (111) HfO2 films with Ce, Y or Zr: 7.7 times as large on 5 values (mark 50%). This missed our marks. Films switch by nuclei and moving walls."], "members": [{"member": "n = 0 (Hf32O64)", "r²SCAN+rVV10": 60.9, "r²SCAN": 65.4, "PBEsol": 60.0, "LDA": 59.7}, {"member": "n = 1 (Hf31TeO64)", "r²SCAN+rVV10": 64.9, "PBEsol": 62.5}, {"member": "n = 2 (Hf30Te2O64)", "r²SCAN+rVV10": 55.9, "r²SCAN": 58.5, "PBEsol": 54.6, "LDA": 55.2}, {"member": "n = 4 (Hf28Te4O64)", "r²SCAN+rVV10": 62.7, "r²SCAN": 60.8, "PBEsol": 57.2, "LDA": 61.0}]}, {"quantity": "the polarisation that reverses by the tetragonal structure, in μC/cm²", "methods_and_checks": ["DFT, from structures that the learned potential PET-MAD proposed. Each semilocal functional has its own relaxations, and any other method is a single point on those of r²SCAN+rVV10. The nearest checks against measurements follow, for r²SCAN+rVV10. The polarisation by the tetragonal route, against spontaneous ones inferred from Y-doped HfO2 films: 12% off on 3 values (mark 20%). This met our marks. That polarisation, against √3 times the remanent one of (111) HfO2 films with Ce, Y or Zr: 2.1 times as large on 5 values (mark 20%); the changes are 46% off; 2 of 2 go the right way. This missed our marks. A remanent value counts only the part of a film that is polar and switches."], "members": [{"member": "n = 0 (Hf32O64)", "r²SCAN+rVV10": 53.9, "r²SCAN": 52.2, "PBEsol": 54.4, "LDA": 56.9}, {"member": "n = 1 (Hf31TeO64)", "r²SCAN+rVV10": 51.8, "r²SCAN": 49.9, "PBEsol": 52.3, "LDA": 54.8}, {"member": "n = 2 (Hf30Te2O64)", "r²SCAN+rVV10": 49.7, "r²SCAN": 47.9, "PBEsol": 50.3, "LDA": 52.7}, {"member": "n = 4 (Hf28Te4O64)", "r²SCAN+rVV10": 43.6, "r²SCAN": 41.8, "PBEsol": 44.9, "LDA": 47.2}], "agreement": {"margin": 0.3, "all methods": {"on_each_member's_sign": {"agree": 4, "disagree": 0}, "on_each_pair's_order": {"agree": 6, "disagree": 0}}, "r²SCAN against r²SCAN+rVV10": {"on_each_member's_sign": {"agree": 4, "disagree": 0}, "on_each_pair's_order": {"agree": 6, "disagree": 0}, "mean_difference": -1.8, "mean_absolute_difference_as_percent_of_the_mean_size": 3.6, "mean_absolute_difference_in_changes_between_members_as_percent_of_their_mean_size": 1.8}, "PBEsol against r²SCAN+rVV10": {"on_each_member's_sign": {"agree": 4, "disagree": 0}, "on_each_pair's_order": {"agree": 6, "disagree": 0}, "mean_difference": 0.725, "mean_absolute_difference_as_percent_of_the_mean_size": 1.5, "mean_absolute_difference_in_changes_between_members_as_percent_of_their_mean_size": 7.6}, "LDA against r²SCAN+rVV10": {"on_each_member's_sign": {"agree": 4, "disagree": 0}, "on_each_pair's_order": {"agree": 6, "disagree": 0}, "mean_difference": 3.15, "mean_absolute_difference_as_percent_of_the_mean_size": 6.3, "mean_absolute_difference_in_changes_between_members_as_percent_of_their_mean_size": 5.5}}}, {"quantity": "the polarisation that reverses across the cation planes, in μC/cm²", "methods_and_checks": ["DFT, from structures that the learned potential PET-MAD proposed. Each semilocal functional has its own relaxations, and any other method is a single point on those of r²SCAN+rVV10. The nearest checks against measurements follow, for r²SCAN+rVV10. The polarisation by the tetragonal route, against spontaneous ones inferred from Y-doped HfO2 films: 12% off on 3 values (mark 20%). This met our marks. That polarisation, against √3 times the remanent one of (111) HfO2 films with Ce, Y or Zr: 2.1 times as large on 5 values (mark 20%); the changes are 46% off; 2 of 2 go the right way. This missed our marks. A remanent value counts only the part of a film that is polar and switches."], "members": [{"member": "n = 0 (Hf32O64)", "r²SCAN+rVV10": 68.2, "r²SCAN": 69.3, "PBEsol": 67.7, "LDA": 67.4}, {"member": "n = 1 (Hf31TeO64)", "r²SCAN+rVV10": 69.8, "r²SCAN": 71.0, "PBEsol": 69.4, "LDA": 69.0}, {"member": "n = 2 (Hf30Te2O64)", "r²SCAN+rVV10": 71.5, "r²SCAN": 72.7, "PBEsol": 71.1, "LDA": 70.7}, {"member": "n = 4 (Hf28Te4O64)", "r²SCAN+rVV10": 76.0, "r²SCAN": 77.0, "PBEsol": 75.0, "LDA": 74.8}], "agreement": {"margin": 0.3, "all methods": {"on_each_member's_sign": {"agree": 4, "disagree": 0}, "on_each_pair's_order": {"agree": 6, "disagree": 0}}, "r²SCAN against r²SCAN+rVV10": {"on_each_member's_sign": {"agree": 4, "disagree": 0}, "on_each_pair's_order": {"agree": 6, "disagree": 0}, "mean_difference": 1.12, "mean_absolute_difference_as_percent_of_the_mean_size": 1.6, "mean_absolute_difference_in_changes_between_members_as_percent_of_their_mean_size": 2.8}, "PBEsol against r²SCAN+rVV10": {"on_each_member's_sign": {"agree": 4, "disagree": 0}, "on_each_pair's_order": {"agree": 6, "disagree": 0}, "mean_difference": -0.575, "mean_absolute_difference_as_percent_of_the_mean_size": 0.8, "mean_absolute_difference_in_changes_between_members_as_percent_of_their_mean_size": 7.6}, "LDA against r²SCAN+rVV10": {"on_each_member's_sign": {"agree": 4, "disagree": 0}, "on_each_pair's_order": {"agree": 6, "disagree": 0}, "mean_difference": -0.9, "mean_absolute_difference_as_percent_of_the_mean_size": 1.3, "mean_absolute_difference_in_changes_between_members_as_percent_of_their_mean_size": 4.8}}}]}